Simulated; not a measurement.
{"formula": "Rb2SnAs2", "space_group": "Ibam", "property": "Seebeck coefficient against doping and temperature", "of": {"carriers": "holes"}, "method": {"name": "Boltzmann equation at a constant relaxation time, on HSE06's bands with spin–orbit coupling", "program": "The DFT code and BoltzTraP2 26.3.1", "known_error": "In our only tests with gaps over 1 eV in r²SCAN, on three oxides and TiCoSb, whose gaps reach 2.2 eV, it fell short of all 14 measured coefficients, typically by a third. Our tests had bands that were fitted to HSE06's levels at fewer k-points."}, "notes": ["Each mass is that of one parabolic band with as many holes and the same conductivity or Seebeck coefficient.", "The values without an axis are for grains of all orientations side by side.", "While one sign of carrier conducts, the coefficient depends on how the relaxation time changes with energy, and not on its length. The second set of values has scattering in proportion to the density of states, which in doped crystals missed measurements by more, nearly always falling short, and sometimes had the wrong sign.", "Doping only moves the Fermi level in the static crystal's bands, which is crude at 10²¹ per cm³. Phonon drag and polarons are left out, and whether the crystal can be so doped or so heated isn't calculated.", "The remaining notes are on the crystal's structure and ground state.", "The gap in r²SCAN+rVV10 is typically 20 to 30% too narrow, by our tests."], "structure": {"cell": {"a": 7.422, "b": 14.014, "c": 6.904}, "sites": [["Rb", "8j", 0.1599, 0.3548, 0], ["Sn", "4a", 0, 0, 0.25], ["As", "8j", 0.1826, 0.104, 0]], "relaxed_in": "r²SCAN+rVV10", "starting_structure": "a measured one from the Crystallography Open Database"}, "values": {"net_doping_per_cm3": [1e+18, 1e+19, 1e+20, 1e+21], "seebeck_coefficient_microvolt_per_K": {"300 K": [539, 343, 165, 68], "600 K": [660, 462, 271, 116], "900 K": [727, 529, 334, 156]}, "seebeck_coefficient_with_scattering_by_density_of_states_microvolt_per_K": {"300 K": [476, 280, 101, -27], "600 K": [573, 375, 182, 21], "900 K": [636, 442, 246, 72]}, "seebeck_coefficient_by_axis_microvolt_per_K": {"a": {"300 K": [534, 338, 162, 119], "600 K": [697, 500, 313, 172], "900 K": [774, 576, 381, 200]}, "b": {"300 K": [524, 328, 146, 20], "600 K": [620, 423, 230, 62], "900 K": [686, 488, 292, 118]}, "c": {"300 K": [548, 353, 176, 72], "600 K": [669, 471, 279, 115], "900 K": [729, 531, 335, 152]}}, "conductivity_over_relaxation_time_1e18_per_ohm_m_s": {"300 K": [0.022, 0.22, 2.0, 12], "600 K": [0.015, 0.15, 1.4, 9.7], "900 K": [0.01, 0.1, 0.99, 7.8]}, "conductivity_over_relaxation_time_by_axis_1e18_per_ohm_m_s": {"a": {"300 K": [0.0082, 0.081, 0.74, 5.2], "600 K": [0.0062, 0.061, 0.59, 5.2], "900 K": [0.0053, 0.052, 0.52, 4.8]}, "b": {"300 K": [0.022, 0.21, 1.9, 7.4], "600 K": [0.012, 0.12, 1.1, 5.3], "900 K": [0.0067, 0.067, 0.63, 4.0]}, "c": {"300 K": [0.035, 0.35, 3.4, 24], "600 K": [0.026, 0.26, 2.5, 18], "900 K": [0.019, 0.19, 1.8, 14]}}, "undoped_seebeck_coefficient_microvolt_per_K": {"900 K": -641}, "undoped_seebeck_coefficient_with_scattering_by_density_of_states_microvolt_per_K": {"900 K": -883}, "undoped_seebeck_coefficient_by_axis_microvolt_per_K": {"a": {"900 K": -673}, "b": {"900 K": -592}, "c": {"900 K": -647}}, "undoped_conductivity_over_relaxation_time_1e18_per_ohm_m_s": {"900 K": 0.0003}, "undoped_conductivity_over_relaxation_time_by_axis_1e18_per_ohm_m_s": {"a": {"900 K": 0.00019}, "b": {"900 K": 0.00019}, "c": {"900 K": 0.00052}}, "undoped_carriers_of_each_sign_per_cm3": {"900 K": 5700000000000000.0}, "fermi_level_below_the_valence_band_top_eV": {"300 K": [-0.1, -0.03, 0.04, 0.16], "600 K": [-0.27, -0.15, -0.02, 0.13], "900 K": [-0.47, -0.29, -0.11, 0.09]}, "conductivity_mass_in_electron_masses": {"300 K": [1.3, 1.3, 1.4, 2.3], "600 K": [1.9, 1.9, 2.0, 2.9], "900 K": [2.8, 2.8, 2.9, 3.6]}, "seebeck_mass_in_electron_masses": {"300 K": [1.4, 1.4, 1.5, 2.3], "600 K": [1.8, 1.8, 1.9, 2.1], "900 K": [2.0, 2.0, 2.1, 2.2]}, "highest_power_factor_over_relaxation_time_1e10_W_per_m_K2_s": {"300 K": 6.3, "600 K": 14, "900 K": 19}, "doping_at_that_power_factor_per_cm3": {"300 K": 6e+20, "600 K": 5e+20, "900 K": 8e+20}, "seebeck_coefficient_at_that_power_factor_microvolt_per_K": {"300 K": 85, "600 K": 157, "900 K": 175}, "with_a_coefficient_of_at_least_100_microvolt_per_K": {"highest_power_factor_over_relaxation_time_1e10_W_per_m_K2_s": {"300 K": 6.1}, "doping_at_that_power_factor_per_cm3": {"300 K": 4e+20}, "seebeck_coefficient_at_that_power_factor_microvolt_per_K": {"300 K": 101}}, "gap_of_these_bands_eV": 1.59}, "ground_state": {"method": "r²SCAN+rVV10", "program": "dft", "energy_above_hull_meV_per_atom": 0, "magnetic_order": "none"}, "notes_on_the_results": {"notes": ["HSE06's levels were calculated at every k-point. A rough fit to them, from r²SCAN's bands, served only to choose the first of those k-points.", "The bands have a gap of 1.59 eV, against a gap of 1.28 eV in r²SCAN with spin–orbit coupling.", "Within 0.3 eV of their top, the valence bands have maxima at the zone-boundary point k = (0, 1, 0) (one valley), at a point near k = (0, 0.02, 0.28) (2 valleys, 0.16 eV lower), at a point near k = (0, 1, 0.23) (2 valleys, 0.27 eV lower) and at Γ (one valley, 0.28 eV lower). Here k is in the reciprocal axes of the conventional cell. Valleys with a barrier of under 15 meV between them count as one. Where two bands cross, the interpolation can make the crossing look like a valley.", "The sums count the calculated bands' states within 1.2 eV of the band edges, with BoltzTraP2's limit on the Fermi function's argument (fd._FD_XMAX) set to 60. For the second set, our script finds the mean squared velocity at each energy in bins of 0.005 meV, on up to eight randomly shifted k-meshes.", "BoltzTraP2 interpolated the bands from 155 k-points that symmetry leaves distinct, and misses further points near the edges by about 3 meV. As a check, the sums were repeated with those further points in the interpolation, with other random shifts. That changes the given tables of Seebeck coefficients and conductivities by 4% or less, with a coefficient's size taken as at least 86 μV/K and at most 500.", "The undoped values hang on the gap, and the coefficient above all on the assumption that electrons and holes have the same relaxation time. At 900 K they hold only for a perfect crystal, since a real one's defects can outnumber so few carriers. At 300 and 600 K so few carriers cross the gap that they aren't given.", "The highest power factor is sought among the dopings of 10¹⁷ to 10²¹ per cm³ that give the coefficient the carriers' own sign, and leave the Fermi level within 0.5 eV of the gap. At 300 K its coefficient is under 100 μV/K in size, so the carriers' own conduction of heat would leave a poor thermoelectric."]}, "run_times": {"this_property": ["r²SCAN single point, 2 runs (10 atoms): 9 s (32 k-points) and 14 s (135 k-points) on 4 vCPUs (AMD EPYC).", "r²SCAN single point with band energies (10 atoms, 32 k-points, bands at 61 k-points): 9 s on 16 vCPUs (AMD EPYC).", "r²SCAN single point with band energies, 2 runs (10 atoms, 32 k-points): 10 s (bands at 11 k-points) and 17 s (bands at 23 k-points) on 4 vCPUs (AMD EPYC).", "r²SCAN+SOC single point with band energies, 8 runs (10 atoms, 32 k-points): from 7 s (bands at 8 k-points) to 41 s (bands at 84 k-points) on 16 vCPUs (AMD EPYC), summing to 3.1 min.", "Gaussian-process model of a hybrid's correction to the bands, 3 runs: 1 to 2 s each on 4 vCPUs, summing to 4 s.", "HSE06+SOC single point with band energies, 2 runs (10 atoms, 16 k-points, light settings): 79 s (bands at 12 k-points) and 2.0 min (bands at 18 k-points) on 16 vCPUs (AMD EPYC).", "HSE06+SOC single point with band energies, 3 runs (10 atoms, 16 k-points, light settings): from 96 s (bands at 4 k-points) to 24 min (bands at 98 k-points) on 16 vCPUs (Intel Xeon), summing to 44 min.", "BoltzTraP2, band interpolation and Boltzmann transport, 2 runs (10 atoms, 7 bands): 11 s (195 irreducible k-points) and 14 s (155 irreducible k-points) on 4 vCPUs (Intel Xeon).", "BoltzTraP2, band interpolation and search for valleys (10 atoms, 7 bands, 155 irreducible k-points): 5 s on 4 vCPUs (Intel Xeon).", "Together these used 14 vCPU-hours."]}}